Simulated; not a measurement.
{"material": "A monolayer of NbOI₂, of NbOI₂'s type, at −4% biaxial strain", "method": "Plane-wave PAW DFT in VASP, with static nuclei and a dipole correction, for a free-standing layer. It's relaxed in r²SCAN+rVV10 at 700 eV and 8×4 k-points, and everything is relaxed again in each of r²SCAN, PBEsol and LDA. The strain is from each method's own relaxed lattice (positive is tensile), and is held. No larger cell was tried, so an antipolar or other form could lie lower. HSE06 gives single points on the r²SCAN+rVV10 structures, at 450 eV and 6×4 k-points. Levels are generalised Kohn–Sham ones, on the mesh and the lines of symmetry, or for HSE06 on its mesh and at the main method's edges and valleys. Spin–orbit coupling is left out unless it's named, and starts with spin were tried in r²SCAN+rVV10. The layer's type of structure is assumed, and it may never have been made in that form. The polar form is tested by shaking it and relaxing it again without symmetry, in one cell. A reversal is the same in every cell, on the polar form's lattice. Its path is a climbing-image elastic band without symmetry, by way of the lowest of several forms that lie midway between the polarities. Any other of those that lies under that band's top gets a band too, and the lowest top, to within 1%, is the barrier. It's tested for a lower way beside it, by its curvatures or, if it's a midway form, by a shake. HSE06's barrier is only the highest of its energies at the summits and wells of r²SCAN+rVV10's path, and not its own saddle's. Real layers switch by nuclei and moving walls, so the barrier gives no coercive field or Curie temperature. The FFT grids are set by hand, so that compared runs share them, and VASP warns wherever one is under its accurate size.", "definitions": "The layer has metal–oxygen chains along x, which halogens bridge along y, in a rectangular cell of 8 atoms. Its polar shift is the metals' along x, from midway between their oxygens. The pairing is the difference between the long and short metal–metal distances along y. The polarisation is the dipole per area, from Berry phases on the straight way from no shift, and the effective charge is a metal's share of that dipole over the shift.", "known_errors": ["Against measurements, r²SCAN+rVV10's mean absolute error, as a share of their mean, is 0.4% for lattice constants (16 values; 8% in changes between like cases, with 15 of 16 the right way; mark met); 21% for polar displacements in the types of NbOI₂ and CuInP₂S₆ (8 values, mostly too low; 33% in changes between like cases, with 5 of 5 the right way; mark missed); 5% for the metals' pairing in NbOI₂'s type (3 values, mostly too high; 16% in changes between like cases, with 3 of 3 the right way; mark met); and it's right on whether one cell is polar, antipolar or centred for 17 of 17 compounds (mark met). The marks are our own, and were set beforehand. Nearly all those measurements are of bulk crystals, and some at room temperature. They don't include the lattices of SnS, SnSe, GeS or GeSe, on which the methods differ far more.", "Polarisations and barriers weren't checked against measurements. In an early sample of these monolayers, r²SCAN+rVV10's barriers differ from the RPA's by 4.6% (4 cases, mostly above, and 8% at worst). A barrier depends steeply on the lattice. Repeats with other shakes and four times the search found no lower form, and moved the relaxed barriers by up to 0.2 meV a cell in SnS, GeSe and In₂Se₃, and 2.5 meV (0.9%) in CuInP₂S₆.", "In an early sample, Quantum ESPRESSO differs from VASP by 0.1% (2 cases, mostly below, and 0.8% at worst) in the polarisation, and 3.0% (2 cases, and 47% at worst) in the barrier. Each such percentage is the sum of the differences' sizes over the sum of the values'. A later case can differ by more than the sample's worst.", "Band edges and gaps weren't checked against measurements. These methods' gaps, HSE06's included, are usually under a free layer's quasiparticle gap."], "verdict": {"r²SCAN+rVV10": "It has no polar well along x. When shaken it falls by 4.8 meV a cell, to a form whose shift is 0.00 Å in size. So no barrier is given.", "r²SCAN": "It has no polar well along x. When shaken it falls by 0.6 meV a cell, to a form whose shift is 0.00 Å in size. So no barrier is given.", "PBEsol": "It has no polar well along x. When shaken it falls by 20.3 meV a cell, to a form whose shift is 0.00 Å in size. So no barrier is given.", "LDA": "It has no polar well along x. When shaken it falls by 28.2 meV a cell, to a form whose shift is 0.00 Å in size. So no barrier is given.", "methods_agree_on_whether_it_has_a_stable_polar_form": "yes"}, "form_relaxed_from_a_polar_start": {"r²SCAN+rVV10": {"lattice_A": [3.738, 7.211], "thickness_A": 4.66, "polar_shift_A": 0.0, "pairing_A": 1.187}, "r²SCAN": {"lattice_A": [3.759, 7.248], "thickness_A": 4.66, "polar_shift_A": 0.0, "pairing_A": 1.2}, "PBEsol": {"lattice_A": [3.705, 7.168], "thickness_A": 4.61, "polar_shift_A": 0.0, "pairing_A": 1.151}, "LDA": {"lattice_A": [3.68, 7.106], "thickness_A": 4.59, "polar_shift_A": 0.0, "pairing_A": 1.129}, "r²SCAN+rVV10_bonds_A": ["Nb: 1 O at 1.87, 1 O at 1.88, 2 I at 2.77, 2 I at 2.88"], "tension_along_x_and_y_N_per_m": {"r²SCAN+rVV10": [-9.24, -3.47], "r²SCAN": [-8.36, -3.43], "PBEsol": [-9.63, -3.12], "LDA": [-9.8, -3.22]}, "gap_eV": {"r²SCAN+rVV10": 0.773, "r²SCAN": 0.841, "PBEsol": 0.399, "PBEsol with spin–orbit coupling": 0.364, "LDA": 0.3, "HSE06": 1.312}, "valence_and_conduction_edges_against_the_vacuum_above_eV": {"r²SCAN+rVV10": [-5.204, -4.431], "r²SCAN": [-5.264, -4.423], "PBEsol": [-4.895, -4.496], "PBEsol with spin–orbit coupling": [-4.841, -4.477], "LDA": [-5.007, -4.708], "HSE06": [-5.485, -4.173]}, "their_places": {"r²SCAN+rVV10": ["Γ", "Γ"], "PBEsol with spin–orbit coupling": ["Γ", "Γ"], "HSE06": ["Γ", "Γ"]}}, "other_forms'_energies_on_that_lattice_meV_per_cell": {"with no polar shift": {"r²SCAN+rVV10": 0.0, "r²SCAN": 0.0, "PBEsol": 0.0, "LDA": 0.0}, "with the cell's two metals shifted opposite ways": {"r²SCAN+rVV10": "relaxes to no shift", "r²SCAN": "relaxes to no shift", "PBEsol": "relaxes to no shift", "LDA": "relaxes to no shift"}}, "r²SCAN+rVV10_structure_relaxed_from_a_polar_start": {"cell_A": [[3.7381, 0.0, 0.0], [0.0, 7.2107, 0.0], [0.0, 0.0, 19.0]], "fractional_positions": {"Nb": "0.0127 0.7912 0.5000; 0.0127 0.2088 0.5000", "O": "0.5127 0.7704 0.5000; 0.5127 0.2296 0.5000", "I": "0.0127 0.0000 0.6227; 0.0127 0.0000 0.3773; 0.0127 0.5000 0.6038; 0.0127 0.5000 0.3962"}}, "run_times": ["r²SCAN+rVV10 relaxation in VASP, 3 runs (8 atoms): 902 to 1,819 s each on 32 vCPUs (AMD EPYC, Intel Xeon).", "r²SCAN+rVV10 relaxation in VASP, 5 runs (8 atoms): 308 to 3,178 s each on 16 vCPUs (AMD EPYC, Intel Xeon).", "r²SCAN+rVV10 single point and bands in VASP (8 atoms): 408 s on 32 vCPUs (AMD EPYC).", "r²SCAN relaxation in VASP, 3 runs (8 atoms): 264 to 1,645 s each on 16 vCPUs (AMD EPYC).", "r²SCAN single point and bands in VASP (8 atoms): 419 s on 32 vCPUs (Intel Xeon).", "r²SCAN relaxation in VASP, 2 runs (8 atoms): 659 to 1,346 s each on 32 vCPUs (AMD EPYC, Intel Xeon).", "PBEsol relaxation in VASP, 4 runs (8 atoms): 236 to 1,890 s each on 8 vCPUs (AMD EPYC, Intel Xeon).", "PBEsol single point and bands in VASP (8 atoms): 343 s on 16 vCPUs (Intel Xeon).", "PBEsol single point and bands with spin–orbit coupling in VASP (8 atoms): 1,561 s on 32 vCPUs (AMD EPYC).", "PBEsol relaxation in VASP, 2 runs (8 atoms): 886 to 935 s each on 16 vCPUs (AMD EPYC, Intel Xeon).", "LDA relaxation in VASP, 4 runs (8 atoms): 170 to 2,030 s each on 8 vCPUs (AMD EPYC, Intel Xeon).", "LDA single point and bands in VASP (8 atoms): 335 s on 16 vCPUs (Intel Xeon).", "LDA relaxation in VASP, 2 runs (8 atoms): 607 to 903 s each on 16 vCPUs (AMD EPYC).", "HSE06 single point in VASP (8 atoms): 1,190 s on 32 vCPUs (AMD EPYC).", "r²SCAN+rVV10 single points with spin in VASP (8 atoms): 1,218 s on 16 vCPUs (Intel Xeon)."]}